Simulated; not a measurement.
{"formula": "Hg3SbBr3", "space_group": "Pm", "property": "relaxed structure and formation energy", "method": {"name": "r²SCAN+rVV10", "program": "dft", "known_error": "On layered crystals in our tests, it missed measured formation enthalpies by 0.08 eV per atom and volumes by 1.9% on average. Its competing phases and elements may have used any of our builds. Put on one zero, their energies agreed within 0.13 meV per atom in nine of ten, but about one magnetic run in fifty ended in another state."}, "notes": ["The values with spin–orbit coupling rest on a further run, with no atom moved. All the others leave it out.", "The hull is built from a list of measured and predicted phases of these elements, in the same method. Most of those were relaxed by a learned potential and then loosely by DFT, which in a few left the potential's cell as it was.", "A label such as Hg1 counts that element's sites, in the structure's order.", "Our list of phases has no other structure of this formula, so none was compared."], "caution": "Some of these results are doubtful; see the notes after them.", "values": {"formation_energy_eV_per_atom": -0.354, "energy_above_hull_meV_per_atom": 78, "cohesive_energy_eV_per_atom": 1.71, "band_gap_eV": 0.69, "gap_is_direct": true, "least_direct_gap_eV": 0.69, "density_g_per_cm3": 6.8, "volume_Å3_per_atom": 33.62, "magnetic_order": "none", "formation_energy_with_spin_orbit_eV_per_atom": -0.353, "band_gap_with_spin_orbit_eV": 0.7, "least_direct_gap_with_spin_orbit_eV": 0.7, "dimensions_of_bonding": 2, "is_polar": true, "nearest_neighbours_Å": {"Hg–Br": 2.59, "Hg–Sb": 2.64}, "neighbours": {"Hg1": "5 Br (1 at 2.59, 2 at 3.13 and 2 at 3.51 Å), 1 Sb at 2.64 Å and 1 Hg at 3.42 Å", "Hg2": "1 Sb at 2.66 Å and 3 Br (1 at 2.69 and 2 at 3.00 Å) [HgSbBr₃, with angles of 92, 104, 108 and 151°]", "Hg3": "2 Br at 2.67 and 3.17 Å and 2 Sb at 2.70 Å [HgBr₂Sb₂, with angles of 92, 97, 115 and 129°; 2 more Br at 4.09 Å]", "Sb": "4 Hg (1 at 2.64, 1 at 2.66 and 2 at 2.70 Å)", "Br1": "2 Hg at 2.59 and 2.69 Å (81° apart)", "Br2": "3 Hg (1 at 2.67 and 2 at 3.13 Å)", "Br3": "5 Hg (2 at 3.00, 1 at 3.17 and 2 at 3.51 Å)"}, "lowest_mixture_of_other_formulas": [{"formula": "Hg6Sb5Br7", "space_group": "Pa-3", "share_of_atoms": 0.514, "formation_energy_eV_per_atom": -0.402, "structure_is_from": "the Materials Project"}, {"formula": "HgBr", "space_group": "I4/mmm", "share_of_atoms": 0.457, "formation_energy_eV_per_atom": -0.492, "structure_is_from": "the Materials Project"}, {"formula": "Hg", "share_of_atoms": 0.029}], "energy_above_that_mixture_meV_per_atom": 78}, "structure": {"cell": {"a": 7.151, "b": 4.864, "c": 6.947, "beta": 76.88}, "sites": [["Hg", "1a", 0, 0, 0], ["Hg", "1a", 0.5576, 0, 0.8909], ["Hg", "1b", 0.2362, 0.5, 0.5366], ["Sb", "1a", 0.2871, 0, 0.6849], ["Br", "1a", 0.6642, 0, 0.2375], ["Br", "1b", 0.1882, 0.5, 0.1672], ["Br", "1b", 0.7938, 0.5, 0.7483]], "relaxed_in": "r²SCAN+rVV10", "before_relaxation": {"source": "a guess, made by putting other elements into a structure that a learned potential had relaxed, and scaling its cell", "space_group": "Pm", "cell": {"a": 7.584, "b": 4.587, "c": 7.86, "beta": 90.24}, "sites": [["Hg", "1a", 0, 0, 0], ["Hg", "1a", 0.4723, 0, 0.7906], ["Hg", "1b", 0.0852, 0.5, 0.6047], ["Sb", "1a", 0.151, 0, 0.722], ["Br", "1a", 0.6486, 0, 0.1142], ["Br", "1b", 0.1508, 0.5, 0.2236], ["Br", "1b", 0.6576, 0.5, 0.6074]]}}, "notes_on_the_results": {"notes": ["DFT reaches this structure both by itself and after a learned potential has taken the relaxation's first steps. No distortion of lower symmetry was looked for, except any that an order of spins or orbitals brings, so the crystal may be unstable against one.", "With a gap as narrow as this crystal's, r²SCAN+rVV10 can put the wrong valley lowest, as it does in Ge.", "The crystal's relaxation moved far from the starting structure.", "Through its 5 Br, Hg1 shares a face with 1 Hg, edges with 2 Hg, and corners with 6 Hg (Hg–Br–Hg 75 to 132°). Through its 3 Br, Hg2 shares a face with 1 Hg, and corners with 6 Hg (Hg–Br–Hg 108 to 132°). Through its 2 Br, Hg3 shares corners with 6 Hg (Hg–Br–Hg 75 to 126°). That count leaves out Sb.", "The strongest bonds, judged by their lengths, form layers, and the shortest contact between those is Hg–Br at 3.13 Å.", "The formation energy is relative to solid Hg, rhombohedral Sb and solid Br₂.", "No moments survive from a start with parallel spins.", "The band gap is direct, at Γ.", "At its size, the gap in r²SCAN+rVV10 is typically 20 to 40% too narrow, by our tests, and can be under half the real one."]}, "run_times": {"relaxation_and_ground_state": ["The learned potential PET-MAD, first guess at the structure, which DFT may not use (7 atoms): 16 s on 4 vCPUs (Intel Xeon).", "r²SCAN+rVV10 single point, 5 runs (7 atoms): from 12 s (54 k-points) to 34 s (192 k-points) on 4 vCPUs (Intel Xeon), summing to 1.9 min.", "r²SCAN+rVV10 relaxation, 2 runs (7 atoms): 12 s (168 k-points, 7 steps) and 24 s (72 k-points, 9 steps) on 16 vCPUs.", "r²SCAN+rVV10 relaxation, 2 runs (7 atoms): 24 s (48 k-points, 6 steps) and 30 s (24 k-points, 10 steps) on 4 vCPUs (Intel Xeon).", "r²SCAN+rVV10 single point with band energies (7 atoms, 120 k-points, bands at 164 k-points): 13 s on 16 vCPUs (Intel Xeon).", "r²SCAN+rVV10 single point with band energies (7 atoms, 120 k-points, bands at 5 k-points): 23 s on 4 vCPUs (Intel Xeon).", "r²SCAN+rVV10+SOC single point with band energies (7 atoms, 54 k-points, bands at 13 k-points): 16 s on 16 vCPUs (Intel Xeon).", "Together these used 31 vCPU-minutes."]}}